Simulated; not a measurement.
{"formula": "ZnCrF5", "space_group": "P2_1/c", "property": "orbital make-up of the electronic states", "method": {"name": "r²SCAN+U (U = 1 eV on Cr), with Löwdin's projections of the states", "program": "our DFT code", "known_error": "In our tests on eleven compounds of Cr to Ni, VASP's U, which acts on other orbitals than our DFT code's, gave the d states 1 to 9 points more of the valence edge, in one made the lowest empty state another band's, and moved the d states' centre up by up to 0.4 eV and the anion's p down by up to 0.6 in the five where those were compared, while another choice of orbitals often changes a share by 10 to 60% of itself."}, "notes": ["Our DFT code projects the states on free atoms' orbitals, made orthogonal by Löwdin's method, and our own script averages over energy, so counts and shares are approximate.", "A shell's centre is the mean energy of the middle 80% of its filled states, over all its element's atoms, and its marks are the means around their 10% and 90% points. Its count includes its share of the bonds, so a formally empty shell has one too.", "What a shell has below the lowest energy that is counted, as in the 2s bands of N, O and F, is left out, so its count can be short.", "In our tests against measurement (in arXiv:1505.05245 and arXiv:2007.11150), r²SCAN put the d states of Zn and Cd 1.6 to 3.2 eV too high.", "Energies are from the valence-band top, and states are counted down to −12 eV, or −17 for Zn 3d. A shell may have gaps between its marks, so its centre is a mean and needn't be a level. Weight in a distant band can pull a mark far out, and the centre too.", "The U lowers the filled states of the shell that it acts on and raises the empty ones, so these figures depend on its size.", "The shares of the highest filled and the lowest empty state are means over any states that are degenerate with them. Those within 0.3 eV can differ, since a flatter band nearby can outweigh that state.", "The rest of the states lies in shells that aren't named, such as most elements' outer s, or in no orbital, as between the atoms. Most metals' empty p shells aren't projected on, so their neighbours' counts and shares take in part of that weight.", "The remaining notes are on the crystal's structure and ground state.", "In our tests on five chlorides and bromides, the gap in r²SCAN with a U was up to 1.5 eV too narrow. We have tested no fluoride, whose gap may be several eV too narrow.", "r²SCAN+U can choose the wrong magnetic order, or give one to a crystal that really has none."], "caution": "The crystal's structure or ground state is in some doubt; see the notes after the results.", "values": {"filled_shells": {"Zn 3d": {"electrons_per_atom": 9.9, "centre_eV": -4.15, "lower_mark_eV": -5.8, "upper_mark_eV": -2.2}, "Cr 3d": {"electrons_per_atom": 3.8, "centre_eV": -2.12, "lower_mark_eV": -5.8, "upper_mark_eV": -0.1}, "F 2p": {"electrons_per_atom": 5.7, "centre_eV": -3.8, "lower_mark_eV": -6.0, "upper_mark_eV": -2.0}}, "shares_within_0.3_eV_of_the_valence_band_top_percent": {"Cr 3d": 66, "F 2p": 29, "Zn 3d": 1, "the rest": 4}, "shares_within_0.3_eV_of_the_conduction_band_bottom_percent": {"Cr 3d": 78, "F 2p": 11, "the rest": 11}, "shares_of_the_highest_filled_state_percent": {"Cr 3d": 64, "F 2p": 31, "Zn 3d": 1, "the rest": 4}, "shares_of_the_lowest_empty_state_percent": {"Cr 3d": 78, "F 2p": 9, "the rest": 13}, "other_spins_edge_below_the_valence_band_top_eV": 1.56, "other_spins_edge_above_the_conduction_band_bottom_eV": 1.11, "top_and_bottom_have_opposite_spins": false}, "structure": {"cell": {"a": 5.048, "b": 9.684, "c": 7.326, "beta": 109.04}, "sites": [["Zn", "4e", -0.0113, -0.004, 0.2671], ["Cr", "4e", 0.4083, 0.2427, 0.1216], ["F", "4e", 0.0987, 0.1197, 0.0876], ["F", "4e", 0.1596, 0.1069, 0.5156], ["F", "4e", 0.2707, 0.6439, 0.837], ["F", "4e", 0.3631, 0.5895, 0.278], ["F", "4e", 0.3804, 0.1911, 0.863]], "relaxed_in": "r²SCAN+U (U = 1 eV on Cr)", "starting_structure": "a calculated one from the Alexandria database"}, "ground_state": {"method": "r²SCAN+U", "program": "our DFT code", "energy_above_hull_meV_per_atom": 50, "magnetic_order": "ferromagnetic", "kind_of_order_is_decided_in_this_method": false}, "notes_on_the_results": {"notes": ["The remaining notes are on the crystal's structure and ground state.", "The magnetic order is undecided, since the lowest states are too close to rank with confidence.", "The gap depends on the order: in r²SCAN+U and on the same k-points, another state, with opposed spins and no net moment, has a gap that is 0.07 eV wider."]}, "run_times": {"this_property": ["Our DFT code, r²SCAN+U single point with density of states (28 atoms, 72 k-points, 576-point k-mesh for the density of states, spin-polarised): 1.7 min on 16 vCPUs (AMD EPYC)."]}}